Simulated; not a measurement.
{"material": "amorphous SiO₂/largely crystalline HfO₂ with an oxide layer of 75% Ti and 25% Li", "family": "dipole layers between amorphous silica and largely crystalline hafnia", "design": {"dopant": "Li", "codopant": "Ti", "share": 75}, "added_cations_1e14_per_cm2": {"Li": 1.81, "Ti": 5.44}, "method": "Learned potentials made this structure. NEP89 quenched the two films, and PET-MAD relaxed them, and then, with every mass set to 25 u, melted the middle of the stack at 5000 K, held it at 3200 K for 4.5 ps, cooled it to 1400 K in 9 ps and then to 100 K, and relaxed it. r²SCAN at 500 eV (PAW, Γ point, dipole correction) then relaxed it for up to 12 steps, towards 0.12 eV/Å. Atoms tagged 0 stayed where the potentials put them, and those tagged 2 moved as one body. The undoped stacks' and crystalline oxides' values were calculated beforehand in the DFT code, with the same PAW files. A threshold shift is the vacuum step of a blank, which is the same stack with a layer of HfO₂, less this stack's.", "check_against_measurements": "This method missed its check: for six elements, differences between mean shifts were 0.32 V off, where 0.25 was allowed and predicting no change gives 0.44. That supports a large change's direction, and not its size. The other quantities are unchecked. No measured shift was compared for Li. Measured with Ti alone, in other stacks: about +0.25 V for 1 nm of its oxide (Maeng et al., Applied Physics Letters 96, 082905, 2010).", "limits": "There is no silicon channel, gate metal or fixed charge, and the layer was put at the interface by hand. The potentials have no explicit long-range electrostatics. PET-MAD's energies favour large dipoles more than r²SCAN's do, so it probably exaggerates differences between layers. The slab's free faces can set its gap. The melt's height is fixed by an assumed volume for each oxide, which the added thickness mostly repeats.", "note": "This is one small glass. Its step scatters from glass to glass by 0.6 to 1.2 V, depending on the layer, so only the mean of many is a prediction. A state's shares are as the DFT code divides it among the atoms, and another division would give other shares.", "zero_of_the_shifts": "The blank only adds HfO₂ to HfO₂, which should shift nothing, yet its vacuum step lies 0.26 ± 0.05 V from that of the stack with no layer, for an unknown cause. So the zero of these shifts is unsure by about that much, and those from the blank were mostly more negative than the measured ones.", "threshold_shift_of_all_cells_V": {"mean": -0.454, "standard_error": 0.077, "cells": 128, "mean_from_the_stack_with_no_layer": -0.189}, "r2SCAN": {"vacuum_step_hafnia_less_silica_eV": -0.682, "slab_gap_eV": 3.243, "highest_filled_state_shares": {"O": 0.94, "Si": 0.0, "Hf": 0.04, "Ti": 0.01, "Li": 0.0}, "lowest_empty_state_shares": {"O": 0.21, "Si": 0.0, "Hf": 0.02, "Ti": 0.75, "Li": 0.01}, "threshold_shift_V": -0.316, "largest_force_left_eV_per_angstrom": 0.118, "dopants": {"Li": {"effective_coordination_number": 2.8, "oxygen_bond_angstrom": 1.948, "share_of_its_oxygens_on_Si": 0.57, "share_of_its_oxygens_on_Hf": 0.14}, "Ti": {"effective_coordination_number": 4.34, "oxygen_bond_angstrom": 1.881, "share_of_its_oxygens_on_Si": 0.17, "share_of_its_oxygens_on_Hf": 0.7}}, "Si_O_Si_bridges": 45, "oxygens_on_one_Si": 6, "O_O_bonds": 0}, "structure_from_the_learned_potentials": {"cell_angstrom": [10.5, 10.5, 29.0], "elements": "O O Si Si Si Si O Si O O O Si O O O O O O O O Si Si Si Si O O O O O O O Si O O O O O O Si O Si O O O Si Si Si Si O O Si Si Si O O O Si O O O O O O Si Si Si O O O O O O Hf O O O Hf O Hf O O Hf Hf O Hf O O O O Hf O Hf Hf O O O O O O O O O O O O O O O O Hf O O Hf Hf O Hf O O O O Hf Hf Hf O Hf Hf Hf Hf O O O O O O Hf O O O O Hf Hf O O Hf O Ti O O Ti Li Ti O Ti O O Ti Ti Li O O O O O O O", "tags": "010000111110011101010010010000100010011011011011111011111011000100110000112111222221222122211122112221212111111212222112121212211211222112112121111111111111111111111", "positions_angstrom": [[1.488, 1.186, 7.25], [3.52, 1.411, 10.286], [5.208, 3.607, 6.594], [2.001, 6.512, 8.815], [0.108, 1.765, 7.944], [2.524, 10.424, 7.024], [9.777, 2.99, 11.624], [6.025, 3.128, 14.634], [3.033, 3.087, 12.403], [3.697, 0.374, 12.627], [5.929, 3.685, 13.049], [10.142, 4.735, 8.244], [2.964, 9.984, 8.543], [9.447, 8.228, 10.485], [4.66, 9.579, 10.528], [7.663, 10.034, 13.99], [0.076, 7.246, 5.45], [8.367, 7.785, 12.802], [6.92, 10.474, 6.462], [5.648, 8.844, 12.883], [5.449, 0.636, 6.796], [6.545, 5.991, 6.736], [2.666, 4.522, 13.166], [3.738, 6.014, 6.459], [5.057, 3.62, 8.21], [6.481, 3.467, 10.176], [7.717, 6.801, 5.98], [5.443, 2.107, 6.117], [2.614, 6.814, 5.626], [1.752, 9.341, 6.092], [2.146, 7.294, 10.195], [5.653, 4.68, 9.274], [9.348, 0.839, 7.435], [1.266, 7.563, 7.819], [7.381, 9.657, 11.266], [9.539, 5.99, 7.424], [3.376, 6.123, 8.044], [3.132, 8.388, 12.363], [9.173, 4.481, 11.104], [9.103, 8.836, 6.565], [4.34, 9.428, 12.114], [0.497, 1.983, 9.479], [10.342, 3.314, 7.464], [7.367, 2.174, 14.873], [6.288, 4.266, 11.596], [9.23, 7.217, 6.38], [2.91, 1.574, 11.804], [7.276, 9.077, 12.781], [5.22, 5.32, 10.765], [9.149, 4.417, 9.495], [10.461, 1.625, 10.934], [4.172, 0.146, 9.421], [2.125, 7.252, 11.812], [3.725, 4.97, 14.3], [7.791, 4.835, 11.842], [0.68, 7.772, 12.447], [9.685, 7.387, 11.873], [7.96, 9.428, 8.66], [1.261, 1.268, 11.858], [9.471, 0.383, 10.624], [6.523, 4.466, 6.168], [3.907, 4.44, 6.031], [3.986, 0.092, 6.276], [8.569, 9.571, 10.19], [1.427, 7.761, 6.202], [8.323, 10.082, 7.233], [9.262, 2.689, 19.903], [2.584, 5.749, 12.108], [5.176, 6.732, 6.269], [1.083, 5.178, 8.855], [6.45, 5.825, 8.386], [5.37, 0.556, 8.416], [7.52, 1.498, 19.356], [3.686, 0.101, 18.01], [7.469, 4.021, 21.727], [0.536, 0.252, 17.786], [2.166, 9.27, 18.338], [7.565, 5.748, 17.79], [7.47, 7.802, 23.106], [0.474, 6.555, 21.525], [3.969, 4.027, 21.737], [5.72, 5.137, 22.011], [3.967, 7.805, 23.112], [6.044, 4.241, 15.826], [5.72, 10.393, 22.019], [0.469, 4.026, 21.737], [9.219, 1.256, 23.499], [5.863, 0.26, 19.841], [2.218, 1.261, 23.506], [3.969, 2.557, 23.13], [5.719, 1.258, 23.497], [0.376, 6.739, 19.384], [7.258, 6.937, 19.44], [8.027, 0.507, 17.439], [2.219, 8.953, 23.543], [2.219, 3.705, 23.55], [2.214, 7.825, 19.727], [2.415, 2.572, 19.373], [9.216, 3.701, 23.548], [0.472, 9.28, 21.727], [3.962, 1.308, 21.544], [5.748, 5.424, 19.78], [2.218, 6.51, 23.49], [4.004, 5.15, 17.829], [7.468, 1.303, 21.541], [5.873, 2.796, 19.629], [5.448, 7.922, 19.303], [7.753, 3.149, 17.963], [0.494, 8.183, 17.885], [3.911, 1.13, 16.154], [4.772, 2.119, 14.719], [3.957, 6.556, 21.526], [3.901, 6.618, 19.348], [0.471, 7.803, 23.111], [5.721, 8.949, 23.538], [2.219, 10.399, 22.024], [7.469, 9.276, 21.72], [2.131, 5.311, 19.757], [9.119, 7.882, 19.506], [3.968, 9.28, 21.727], [9.218, 9.324, 17.984], [0.469, 2.556, 23.131], [4.251, 1.52, 19.402], [9.22, 6.506, 23.478], [0.534, 1.48, 19.502], [9.219, 5.137, 22.01], [2.219, 5.143, 22.015], [5.886, 4.096, 17.933], [7.273, 8.335, 17.83], [5.722, 3.703, 23.549], [9.273, 5.862, 15.325], [2.027, 0.033, 19.944], [5.717, 6.509, 23.477], [0.471, 1.308, 21.544], [7.469, 2.554, 23.127], [9.177, 5.354, 19.915], [9.236, 0.139, 19.794], [9.218, 8.946, 23.536], [2.934, 7.545, 14.962], [7.822, 6.984, 16.154], [9.221, 10.393, 22.02], [0.27, 2.82, 17.983], [7.468, 6.549, 21.523], [2.043, 4.111, 17.981], [1.98, 5.372, 16.244], [0.791, 1.515, 16.284], [10.442, 3.231, 15.575], [2.08, 0.302, 15.567], [9.267, 3.991, 18.593], [10.438, 2.852, 13.66], [3.663, 6.243, 15.688], [1.129, 4.446, 13.722], [8.086, 0.6, 15.458], [5.731, 7.231, 16.02], [4.76, 2.4, 17.539], [0.349, 4.934, 15.388], [5.395, 8.634, 17.262], [2.092, 9.144, 14.471], [5.38, 10.06, 16.201], [2.361, 2.562, 16.562], [0.189, 5.244, 17.94], [9.988, 5.814, 11.549], [3.614, 7.878, 17.571], [9.841, 0.849, 15.233], [8.913, 8.634, 16.09]]}, "structure_after_r2SCAN": {"cell_angstrom": [10.5, 10.5, 29.0], "elements": "O O Si Si Si Si O Si O O O Si O O O O O O O O Si Si Si Si O O O O O O O Si O O O O O O Si O Si O O O Si Si Si Si O O Si Si Si O O O Si O O O O O O Si Si Si O O O O O O Hf O O O Hf O Hf O O Hf Hf O Hf O O O O Hf O Hf Hf O O O O O O O O O O O O O O O O Hf O O Hf Hf O Hf O O O O Hf Hf Hf O Hf Hf Hf Hf O O O O O O Hf O O O O Hf Hf O O Hf O Ti O O Ti Li Ti O Ti O O Ti Ti Li O O O O O O O", "tags": "010000111110011101010010010000100010011011011011111011111011000100110000112111222221222122211122112221212111111212222112121212211211222112112121111111111111111111111", "positions_angstrom": [[1.488, 1.186, 7.25], [3.515, 1.387, 10.272], [5.208, 3.607, 6.594], [2.001, 6.512, 8.815], [0.108, 1.765, 7.944], [2.524, 10.424, 7.024], [9.752, 2.908, 11.588], [6.066, 2.751, 14.438], [2.977, 2.965, 12.337], [3.637, 0.239, 12.565], [5.907, 3.409, 12.909], [10.142, 4.735, 8.244], [2.964, 9.984, 8.543], [9.46, 8.172, 10.45], [4.631, 9.518, 10.484], [7.606, 9.713, 13.978], [0.076, 7.246, 5.45], [8.289, 7.576, 12.679], [6.92, 10.474, 6.462], [5.587, 8.665, 12.788], [5.449, 0.636, 6.796], [6.545, 5.991, 6.736], [2.575, 4.377, 13.099], [3.738, 6.014, 6.459], [5.057, 3.62, 8.21], [6.53, 3.449, 10.093], [7.717, 6.801, 5.98], [5.443, 2.107, 6.117], [2.614, 6.814, 5.626], [1.752, 9.341, 6.092], [2.119, 7.276, 10.197], [5.653, 4.68, 9.274], [9.348, 0.839, 7.435], [1.266, 7.563, 7.819], [7.364, 9.551, 11.25], [9.539, 5.99, 7.424], [3.376, 6.123, 8.044], [3.099, 8.257, 12.346], [9.157, 4.404, 11.087], [9.103, 8.836, 6.565], [4.287, 9.303, 12.054], [0.492, 1.943, 9.477], [10.342, 3.314, 7.464], [7.498, 1.934, 14.586], [6.297, 4.148, 11.55], [9.23, 7.217, 6.38], [2.87, 1.462, 11.774], [7.21, 8.857, 12.705], [5.224, 5.244, 10.782], [9.136, 4.384, 9.476], [10.436, 1.549, 10.909], [4.172, 0.146, 9.421], [2.081, 7.132, 11.807], [3.716, 4.74, 14.163], [7.782, 4.731, 11.858], [0.639, 7.69, 12.442], [9.662, 7.286, 11.816], [7.96, 9.428, 8.66], [1.222, 1.152, 11.829], [9.433, 0.328, 10.609], [6.523, 4.466, 6.168], [3.907, 4.44, 6.031], [3.986, 0.092, 6.276], [8.56, 9.508, 10.184], [1.427, 7.761, 6.202], [8.323, 10.082, 7.233], [9.236, 1.886, 19.62], [2.482, 5.607, 12.032], [5.176, 6.732, 6.269], [1.083, 5.178, 8.855], [6.45, 5.825, 8.386], [5.37, 0.556, 8.416], [7.475, 0.757, 19.088], [3.695, -0.691, 17.652], [7.418, 3.218, 21.424], [0.55, -0.477, 17.453], [2.105, 8.522, 18.039], [7.362, 5.129, 17.592], [7.419, 6.999, 22.803], [0.424, 5.752, 21.222], [3.919, 3.224, 21.434], [5.67, 4.335, 21.708], [3.917, 7.002, 22.809], [6.045, 3.806, 15.669], [5.669, 9.591, 21.716], [0.419, 3.223, 21.434], [9.169, 0.453, 23.196], [5.836, -0.512, 19.497], [2.168, 0.458, 23.204], [3.919, 1.754, 22.827], [5.669, 0.455, 23.194], [0.301, 5.985, 19.082], [7.114, 6.321, 19.209], [8.052, -0.115, 17.138], [2.169, 8.15, 23.24], [2.169, 2.903, 23.247], [2.128, 7.069, 19.439], [2.398, 1.798, 19.059], [9.165, 2.898, 23.245], [0.422, 8.477, 21.424], [3.911, 0.505, 21.241], [5.7, 4.716, 19.539], [2.167, 5.708, 23.187], [3.954, 4.348, 17.698], [7.417, 0.5, 21.238], [5.821, 2.048, 19.402], [5.307, 7.238, 19.112], [7.709, 2.464, 17.715], [0.438, 7.448, 17.601], [3.964, 0.518, 15.815], [4.906, 1.637, 14.511], [3.907, 5.753, 21.223], [3.817, 5.88, 19.104], [0.421, 7.0, 22.808], [5.671, 8.146, 23.235], [2.169, 9.596, 21.721], [7.419, 8.473, 21.417], [2.011, 4.555, 19.472], [9.033, 7.11, 19.156], [3.917, 8.477, 21.424], [9.16, 8.568, 17.64], [0.419, 1.753, 22.828], [4.214, 0.759, 19.096], [9.17, 5.703, 23.176], [0.508, 0.697, 19.2], [9.169, 4.334, 21.708], [2.168, 4.34, 21.712], [5.838, 3.432, 17.752], [7.118, 7.764, 17.594], [5.672, 2.9, 23.246], [9.033, 5.107, 15.13], [2.014, -0.733, 19.636], [5.667, 5.706, 23.174], [0.421, 0.505, 21.241], [7.419, 1.751, 22.824], [9.201, 4.554, 19.615], [9.188, -0.649, 19.487], [9.168, 8.143, 23.234], [2.58, 7.188, 14.772], [7.566, 6.237, 15.915], [9.17, 9.59, 21.717], [0.27, 2.073, 17.721], [7.417, 5.747, 21.22], [2.044, 3.416, 17.69], [1.975, 4.92, 16.169], [0.841, 0.911, 16.002], [10.541, 2.717, 15.382], [2.088, -0.226, 15.206], [9.263, 3.202, 18.327], [10.451, 2.668, 13.501], [3.467, 5.994, 15.539], [1.058, 4.271, 13.671], [8.117, 0.362, 15.277], [5.521, 6.736, 15.786], [4.804, 1.656, 17.273], [0.223, 4.48, 15.403], [5.297, 8.158, 17.059], [1.712, 8.724, 14.152], [5.397, 9.489, 15.884], [2.428, 1.952, 16.283], [0.075, 4.516, 17.552], [9.991, 5.73, 11.498], [3.542, 7.15, 17.314], [9.87, 0.335, 14.975], [8.84, 7.73, 15.864]]}, "run_times": ["melt and quench of 2 cells with the learned potential PET-MAD, 64 runs (165 atoms): 2,270 to 5,485 s each on 4 vCPUs (AMD EPYC, Intel Xeon).", "r²SCAN relaxation, 128 runs (165 atoms): 124 to 843 s each on 16 vCPUs (AMD EPYC, Intel Xeon).", "HSE06 single point, 4 runs (165 atoms): 485 to 1,230 s each on 16 vCPUs (AMD EPYC, Intel Xeon)."]}